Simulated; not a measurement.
{"formula": "SrPt4Sn", "space_group": "F-43m", "property": "optical response and colour of a metal", "method": {"name": "r²SCAN", "program": "dft", "known_error": "In our tests on 21 metals, its reflectance near 633 nm missed the measured one by 4 percentage points in the median, but by 19 to 28 in copper, TiN and AuAl₂, and in an earlier test by 38 in VN."}, "notes": ["The spectrum is that of independent particles, without local fields or spin–orbit coupling. The free electrons' damping isn't calculated, but taken as 0.1 eV. The transitions between bands are smeared by 0.1 eV, and their lifetimes, which would smooth peaks and dips, are left out.", "A reflectance is a flat surface's at normal incidence, and the colour is that of its mirror reflection in daylight. They and ε are means over polarisations. The film is free-standing and has that mean ε, and the sunlight is AM1.5G. The sphere is far smaller than the wavelength, and a value for a range is a mean over photon energy. The dip is the lowest clear local minimum from 390 to 750 nm, and its place is only rough.", "The lowest plasmon is taken as the first energy at which ε₁ rises through zero with an ε₂ under 2, or under 5 if that zero is sharp. The strongest peak of energy loss can lie far higher. Over 8 eV ε₁ often grazes zero, so the plasmon can be many eV wide, and another zero could have counted. Its energy hasn't been tested against measurement."], "structure": {"cell": {"a": 7.7}, "sites": [["Sr", "4a", 0, 0, 0], ["Pt", "16e", 0.6245, 0.6245, 0.6245], ["Sn", "4c", 0.25, 0.25, 0.25]], "relaxed_in": "r²SCAN", "starting_structure": "a calculated one from the Alexandria database"}, "values": {"unscreened_plasma_energy_of_free_electrons_eV": 3.58, "lowest_plasmon_eV": 12.37, "interband_onset_eV": null, "reflectance_percent": {"450 nm": 58, "550 nm": 63, "633 nm": 57, "650 nm": 57}, "permittivity_at_633_nm": {"ε1": 4.0, "ε2": 28}, "dip_in_reflectance": {"wavelength_nm": 690, "reflectance_percent": 56}, "interband_ε2": {"0.5 eV": 91, "0.75 eV": 27, "1 eV": 35, "1.25 eV": 43, "1.5 eV": 33, "2 eV": 29, "3 eV": 14, "5 eV": 8.4}, "colour_CIELAB": {"L*": 83, "a*": -5, "b*": 3, "C*": 5}, "sunlight_absorbed_by_an_opaque_piece_percent": 40, "daylight_through_a_10_nm_film_percent": 15, "absorption_of_a_small_sphere_in_water_um2_per_um3": {"400 to 700 nm": 13, "700 to 1350 nm": 4.0}, "mean_interband_ε2_from_800_to_2500_nm": 39}, "ground_state": {"method": "r²SCAN", "program": "dft", "energy_above_hull_meV_per_atom": 132, "magnetic_order": "none"}, "notes_on_the_results": {"notes": ["The mean ε₁ first rises through zero at 0.33 eV, but with an ε₂ of 87 that is too damped to count as a plasmon. The lowest zero that is sharp, or has little loss, is the plasmon at 12.37 eV.", "Up to 8 eV, the mean ε₂ of the transitions between bands has local peaks of 98 at 0.5 eV and 43 at 1.2 eV. It is already over 1 at 0.3 eV, the lowest energy that is looked at, so no onset is given. A clear window, in which it stays under 1 just above the plasmon, is looked for only where the plasmon lies under 5 eV.", "The absorption of a small sphere of it in water has no strong, clear peak between 0.5 and 5 eV, but rises to 61 μm² per μm³ by 5 eV. The sphere's plasmon needs ε₁ near −3.5 and a small ε₂."]}, "run_times": {"this_property": ["r²SCAN single point with independent-particle optics (6 atoms, 8×8×8 k-mesh, 108 bands, k·p interpolation between the k-points): 44 s on 4 vCPUs (AMD EPYC)."]}}